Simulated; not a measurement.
{"formula": "HfV3B4", "space_group": "Pmm2", "property": "electric field gradients and quadrupole couplings", "method": {"name": "r²SCAN", "program": "dft", "known_error": "In our tests on 74 crystals, 83 quadrupole couplings of various elements lay typically 10% from the measured ones, and within 25% four times in five, though small ones can be far off."}, "notes": ["The gradients are for atoms at rest. Vzz is the tensor's principal value of largest size. A coupling is the size of eQVzz/h, for the isotope's tabulated quadrupole moment Q (Stone, IAEA, INDC(NDS)-0833, 2021). A site's number counts its element's sites in the structure's order.", "Spin–orbit coupling is left out, which can move the gradients at and beside Hf. In our tests it moved some heavy elements' by next to nothing, and Bi's in Bi₂Se₃ by over half."], "values": {"sites": {"Hf": {"Vzz_1e21_V_per_m2": -1.0, "asymmetry": 0.39, "isotope": "177Hf", "quadrupole_coupling_size_MHz": 81.6, "highest_NQR_line_MHz": 17.2}, "V1": {"Vzz_1e21_V_per_m2": -2.78, "asymmetry": 0.67, "isotope": "51V", "quadrupole_coupling_size_MHz": 3.49, "highest_NQR_line_MHz": 0.712}, "V2": {"Vzz_1e21_V_per_m2": -2.88, "asymmetry": 0.6, "isotope": "51V", "quadrupole_coupling_size_MHz": 3.62, "highest_NQR_line_MHz": 0.746}, "V3": {"Vzz_1e21_V_per_m2": -2.07, "asymmetry": 0.6, "isotope": "51V", "quadrupole_coupling_size_MHz": 2.6, "highest_NQR_line_MHz": 0.536}, "B1": {"Vzz_1e21_V_per_m2": 0.12, "asymmetry": 0.68, "Vzz_axis": "along a", "isotope": "11B", "quadrupole_coupling_size_MHz": 0.121, "highest_NQR_line_MHz": 0.065}, "B2": {"Vzz_1e21_V_per_m2": -0.13, "asymmetry": 0.62, "Vzz_axis": "along c", "isotope": "11B", "quadrupole_coupling_size_MHz": 0.13, "highest_NQR_line_MHz": 0.069}, "B3": {"Vzz_1e21_V_per_m2": 0.18, "asymmetry": 0.52, "Vzz_axis": "along a", "isotope": "11B", "quadrupole_coupling_size_MHz": 0.177, "highest_NQR_line_MHz": 0.092}, "B4": {"Vzz_1e21_V_per_m2": 0.42, "asymmetry": 0.57, "Vzz_axis": "along c", "isotope": "11B", "quadrupole_coupling_size_MHz": 0.412, "highest_NQR_line_MHz": 0.217}}}, "structure": {"cell": {"a": 3.023, "b": 3.127, "c": 8.438}, "sites": [["Hf", "1a", 0, 0, 0], ["V", "1b", 0, 0.5, 0.5042], ["V", "1c", 0.5, 0, 0.3078], ["V", "1d", 0.5, 0.5, 0.7774], ["B", "1a", 0, 0, 0.7013], ["B", "1b", 0, 0.5, 0.2286], ["B", "1c", 0.5, 0, 0.5832], ["B", "1d", 0.5, 0.5, 0.1197]], "relaxed_in": "r²SCAN", "starting_structure": "a guess, made by putting other elements into a known structure and scaling its cell"}, "ground_state": {"method": "r²SCAN", "program": "dft", "energy_above_hull_meV_per_atom": 80, "magnetic_order": "none"}, "notes_on_the_results": {"notes": ["By Löwdin's projections, B2's p orbital along the axis of Vzz holds 0.96 electrons, and the two across it 0.89 each on average; B3's p orbital along the axis of Vzz holds 0.85 electrons, and the two across it 0.95 each on average; B4's p orbital along the axis of Vzz holds 0.91 electrons, and the two across it 0.90 each on average. These counts move charge from anions to cations, so they compare only between sites with like neighbours, and to about 0.03 electron. In our tests an imbalance of under 0.2 electron followed the gradient poorly.", "At Hf, V1, V2 and V3, a coarser mesh of k-points may change the gradient by up to a quarter, or by 0.04 × 10²¹ V/m² where it is small."]}, "run_times": {"this_property": ["r²SCAN single point with electric field gradients, 2 runs (8 atoms): 13 s (2,200 k-points) and 29 s (4,788 k-points) on 16 vCPUs (AMD EPYC).", "r²SCAN single point (8 atoms, 1,056 k-points): 37 s on 4 vCPUs (AMD EPYC).", "Together these used 14 vCPU-minutes."]}}